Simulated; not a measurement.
{"formula": "Mg8RhAu2", "space_group": "C2/m", "property": "Mössbauer parameters", "of": {"nucleus": "197Au"}, "method": {"name": "r²SCAN", "program": "dft", "known_error": "Those of linear gold(I) were 11 to 38% too small, and those of square-planar gold(III) up to 1.9 mm/s off, most of all where the measured one is near zero."}, "notes": ["Spin–orbit coupling is left out, which can move the gradients at and beside Au. In our tests it moved some heavy elements' by next to nothing, and Bi's in Bi₂Se₃ by over half.", "The line was fitted to shifts from −1.47 to +2.45 mm/s, so one outside that range may be further off."], "structure": {"cell": {"a": 15.095, "b": 4.563, "c": 6.55, "beta": 112.22}, "sites": [["Mg", "4i", 0.1036, 0, 0.4326], ["Mg", "4i", 0.1624, 0, 0.9305], ["Mg", "4i", 0.317, 0, 0.7454], ["Mg", "4i", 0.4773, 0, 0.214], ["Rh", "2a", 0, 0, 0], ["Au", "4i", 0.3169, 0, 0.3224]], "relaxed_in": "r²SCAN", "starting_structure": "a calculated one from the Alexandria database"}, "values": {"sites": {"Au": {"isomer_shift_mm_per_s": null, "quadrupole_splitting_mm_per_s": 1.39, "Vzz_1e21_V_per_m2": 12.3, "asymmetry": 0.64, "Vzz_axis": "towards a neighbouring Mg"}}}, "ground_state": {"method": "r²SCAN", "program": "dft", "energy_above_hull_meV_per_atom": 36, "magnetic_order": "none"}, "notes_on_the_results": {"notes": ["The parameters are for atoms at rest. Velocities are for the γ ray of 77.3 keV. The splitting has the sign of eQVzz, for the ground level's tabulated quadrupole moment Q of +547 mb (Stone, IAEA, INDC(NDS)-0833, 2021).", "At Au the isomer shift comes out as +5.72 mm/s.", "At Au, a coarser mesh of k-points changes the quadrupole splitting by 0.08 mm/s.", "By Löwdin's projections in the DFT code, Au's d orbitals hold 9.83 electrons, and dxy + dx²−y² − (dxz + dyz)/2 − dz² is −0.01, with z along the axis of Vzz. These counts move charge from anions to cations, so they compare only between sites with like neighbours, and to about 0.03 electron. A positive imbalance makes Vzz more positive, but uneven p orbitals, which aren't counted, often outweigh it.", "The isomer shift is against a source in Pt, from the density at the nucleus by a straight line that is fitted to the measured shifts of 12 sites. It misses those by nearly a fifth of their range, so the shift isn't given as a value."]}, "run_times": {"this_property": ["r²SCAN single point with electric field gradients (11 atoms, 960 k-points): 3.7 min on 4 vCPUs (Intel Xeon).", "r²SCAN single point with electric field gradients on a coarser k-mesh as a check (11 atoms, 480 k-points): 1.9 min on 4 vCPUs (Intel Xeon).", "r²SCAN single point (11 atoms, 480 k-points): 18 s on 16 vCPUs (AMD EPYC).", "Together these used 27 vCPU-minutes."]}}